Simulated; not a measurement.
{"what": "The least recoil energy that knocks Mo off a surface, as in sputtering and in the ion step of plasma atomic layer etching", "surface": "bare Mo(100), then modified (added S: 8 in the cell, or 10.1 per nm²)", "kick": "It's given to the Mo atom, along the outward normal.", "series": "Other records change the material, its ending, the modifier, its coverage, the kicked atoms or the angle.", "method": "Born–Oppenheimer molecular dynamics in plane-wave PAW DFT, with r²SCAN in VASP, a cutoff of 400 eV and no dipole correction. It has a shifted 2×2 mesh, Gaussian smearing of 0.2 eV, whose free energy it follows, and the PAW files Mo and S.", "search": "The kicked atoms are given one common velocity, and the rest start still, at 0 K. Velocity Verlet moves them on VASP's forces, with no thermostat and a time step that keeps each move under about 0.1 Å. As bonds stretch, the electrons are solved again from spin-polarised starts, and a lower state is taken. A trial near the threshold then goes back to about where that state became the lower. The energy that it still gains is added to the outward motion of the kicked atoms and their ligands. A trial ends once the leading atom has turned back, or has come clear, with whatever it carries, by 2.5 Å more than the covalent radii's sum and at least 4 Å, or by 0.8 Å less once it's over the whole slab and pulled by under 0.2 eV/Å. One that does neither in 1.6 ps or 700 steps, or that nears the slab's next image, counts as not leaving. One that is clear counts as leaving if it has energy to spare. That is its kinetic energy along the normal, less the binding that remains and the numerical drift of the total energy, of which a hot molecule, or one with atoms that weren't kicked, is charged only its rise's share. The binding comes from the slab and the fragment calculated apart, each neutral and as it stands. Kicks are tried until one that takes it off and one that doesn't lie within 6%. That assumes that a stronger kick never does less, which can fail where the atom runs into others or can take them with it. Where that seemed likely, a weaker kick was tried too.", "limits": "This is one site and one direction, and counts only the first flight. What leaves is taken to be neutral, and the electrons stay in their lowest state that was found. Their total spin is free to change, which a real flight may be too quick for, and would then cost more. There are no vibrations, which would spread the threshold, and no spin–orbit coupling, which would lower it for a heavy open-shell atom. It isn't the ion energy at which sputtering begins, since an ion passes on only part of its energy, and that has to be turned outwards.", "check_against_measurements": "Three thresholds in r²SCAN were checked against electron-beam damage. A threshold's largest part is the energy to free an atom, which was checked by 24 elements' cohesive energies, without zero-point or spin–orbit terms. In r²SCAN those are a mean of 0.36 eV (6%) off, and the differences between elements 0.51 eV (25%), of which 94% have the right sign. The three thresholds meet the marks that were set beforehand, but those differences miss theirs, of 20%, so a comparison between elemental solids is rough. Mo's own cohesive energy is 5.70 eV, 16.5% under the measured one (Kittel, 2005). Its bonds to other elements weren't checked.", "slab": "Mo₅₆S₈, over 79 Å². The slab was cut from the bulk crystal, with 7 atomic layers. The lowest 2 are held at the bulk's places. The modified layer is the lowest, in r²SCAN+rVV10 in our DFT code, of those that learned potentials proposed after 16,914 trial structures. A plasma leaves a layer that is less ordered, and often thicker. Its lattice is r²SCAN+rVV10's, from our DFT code. Its free atoms were relaxed in r²SCAN in VASP, to a largest force of 0.04 eV/Å.", "threshold_in_r²SCAN": {"eV": 10.8, "between_eV": [10.52, 11.1], "found": "as the middle of those two kicks, to within 2.7%", "the_Mo_leaves_just_above_it_as": "Mo", "ratio_to_the_frozen_removal_energy": 1.48}, "the_kicked_atoms": {"about": "In r²SCAN, before the kick. Bonds are judged by distance, up to 1.25 times the covalent radii's sum, but none is counted between a compound's cations, and only one for an H on a non-metal. Bader's charges scatter by about 0.1 e between like atoms.", "kicked_mass_Da": 96.0, "depth_of_the_Mo_under_the_highest_atom_Å": 1.56, "bonds_to_the_rest_Å": {"Mo–Mo": [2.63, 2.76, 2.76, 2.8, 2.8, 3.04, 3.2, 3.53, 3.53], "Mo–S": [2.46, 2.46, 2.5, 2.59]}, "in_the_way": "Going straight, a kicked Mo would pass 1.95 Å from S 26. They're 2.50 Å apart at rest, and their covalent radii sum to 2.59. So it probably has to squeeze past, and the threshold may not be a measure of its bonds alone.", "Bader_charges_e": {"the_kicked_Mo": 0.62, "mean_of_the_atoms_that_hold_it": {"Mo": 0.32, "S": -0.78}}}, "frozen_removal_energy": {"about": "The energy to take the kicked atoms far away with every atom frozen, theirs and the slab's, as single points on the r²SCAN structure. The slab and the free atoms are each neutral, and each the lowest that a few starting spins led to. The other methods start from r²SCAN's electronic states, and only rVV10 has long-range dispersion. Nothing relaxes, so it's more than a desorption energy.", "eV": {"r²SCAN": 7.3, "r²SCAN+rVV10": 7.72, "PBEsol": 9.06, "RPBE": 6.96}, "the_methods": "agree that it costs energy", "spread_eV": 2.11, "spread_%_of_r²SCAN's": 28.9, "moments_in_r²SCAN_μB": {"free Mo": 6, "the slab that is left": 0.0}}, "trials_in_r²SCAN": [{"kick_eV": 10.52, "outcome": "the Mo turned back", "after_fs": 403, "steps_calculated": 110, "highest_rise_Å": 5.38, "gained_by_changes_of_spin_state_eV": 0.01, "drift_of_the_total_energy_%_of_the_kick": -0.5}, {"kick_eV": 11.1, "outcome": "Mo leaves", "after_fs": 242, "steps_calculated": 74, "highest_rise_Å": 5.81, "kinetic_energy_along_the_normal_eV": 0.93, "binding_that_remains_eV": 0.08, "spare_eV": 0.89, "gained_by_changes_of_spin_state_eV": 0.01, "drift_of_the_total_energy_%_of_the_kick": -0.4}, {"kick_eV": 13.15, "outcome": "Mo leaves", "after_fs": 171, "steps_calculated": 66, "highest_rise_Å": 5.78, "kinetic_energy_along_the_normal_eV": 3.55, "binding_that_remains_eV": 0.09, "spare_eV": 3.5, "gained_by_changes_of_spin_state_eV": 0.04, "drift_of_the_total_energy_%_of_the_kick": -0.3}], "the_slowest_flight_that_left": {"about": "In r²SCAN, after the kick of 11.1 eV. The rise, the kinetic energy and the pull are along the normal, for the centre of mass of the kicked atoms with any ligands that hung on them, less any that have broken away. Their moment is that within the PAW spheres, which hold only part of it.", "columns": ["fs", "rise_Å", "kinetic_energy_eV", "the_cell's_potential_energy_eV", "pull_back_eV_per_Å", "moment_μB"], "rows": [[12.8, 0.59, 9.38, 1.65, 5.22, 0.0], [23.74, 1.03, 7.13, 3.33, 4.05, 1.53], [38.67, 1.56, 5.85, 4.1, 1.42, 2.89], [52.04, 2.01, 5.17, 5.14, 1.71, 3.39], [69.43, 2.54, 4.19, 6.04, 1.84, 3.79], [88.99, 3.08, 3.25, 6.78, 1.67, 4.05], [107.43, 3.52, 2.57, 7.14, 1.4, 4.22], [132.28, 4.05, 1.95, 7.79, 0.98, 4.37], [157.76, 4.52, 1.57, 8.31, 0.65, 4.47], [187.49, 5.02, 1.25, 8.69, 0.64, 4.48], [221.46, 5.53, 0.99, 8.33, 0.3, 4.53]], "hardest_pull_eV_per_Å": 5.49, "at_a_rise_of_Å": 0.77, "as_Mo_comes_clear": {"angle_from_the_normal_deg": 22, "kinetic_energy_of_its_sideways_motion_eV": 0.16, "kinetic_energy_of_the_slab_eV": 2.07, "largest_move_of_an_atom_of_the_slab_Å": 0.26}}, "least_energy_of_a_particle_that_could_give_the_kick": {"about": "By the kinematics of one elastic head-on collision, from the r²SCAN threshold. They hold only for one direct hit from behind the atom, as by an electron that has crossed a thin foil, and aren't thresholds for a plasma's ions.", "an_ion_eV": {"He": 70.3, "Ne": 18.8, "Ar": 13.0, "Kr": 10.9, "Xe": 11.1}, "an_electron_keV": 352.0}, "tests_of_the_method": {"The frozen removal energy in r²SCAN on a shifted 4×4 mesh": {"eV": 7.36, "difference_eV": 0.06, "difference_%": 0.8}}, "structure": {"about": "In Å, with atoms counted from 0.", "cell": [[8.893, 0.0, 0.0], [0.0, 8.893, 0.0], [0.0, 0.0, 25.0]], "symbols": ["Mo", "Mo", "Mo", "Mo", "Mo", "Mo", "Mo", "Mo", "Mo", "Mo", "Mo", "Mo", "Mo", "Mo", "Mo", "Mo", "Mo", "Mo", "Mo", "Mo", "Mo", "Mo", "Mo", "Mo", "Mo", "Mo", "S", "S", "Mo", "Mo", "Mo", "Mo", "Mo", "Mo", "Mo", "Mo", "Mo", "Mo", "S", "S", "Mo", "Mo", "Mo", "Mo", "Mo", "Mo", "Mo", "Mo", "Mo", "Mo", "S", "S", "Mo", "Mo", "Mo", "Mo", "Mo", "Mo", "Mo", "Mo", "Mo", "Mo", "S", "S"], "positions": [[0.0, 2.223, 2.0], [2.223, 4.446, 2.0], [0.0, 6.67, 2.0], [2.223, 0.0, 2.0], [4.446, 2.223, 2.0], [6.67, 4.446, 2.0], [4.446, 6.67, 2.0], [6.67, 0.0, 2.0], [0.0, 0.0, 3.572], [2.223, 2.223, 3.572], [0.0, 4.446, 3.572], [2.223, 6.67, 3.572], [4.446, 0.0, 3.572], [6.67, 2.223, 3.572], [4.446, 4.446, 3.572], [6.67, 6.67, 3.572], [0.001, 6.67, 5.144], [-0.001, 2.223, 5.144], [0.0, 4.446, 6.701], [0.0, 0.0, 6.701], [0.016, 2.223, 8.297], [-0.016, 6.67, 8.296], [0.0, 0.0, 9.807], [0.0, 4.446, 9.807], [0.27, 6.67, 11.485], [-0.27, 2.223, 11.485], [2.223, 6.67, 13.048], [2.223, 2.223, 12.172], [2.223, 8.891, 5.144], [2.223, 4.448, 5.144], [2.223, 6.669, 6.675], [2.223, 2.223, 6.686], [2.223, 4.43, 8.296], [2.223, 8.909, 8.296], [2.223, 2.223, 9.746], [2.223, 6.67, 9.726], [2.223, 8.622, 11.485], [2.223, 4.717, 11.485], [4.446, 8.893, 12.5], [4.446, 4.446, 12.5], [4.448, 11.116, 5.144], [4.445, 6.67, 5.144], [4.446, 8.893, 6.701], [4.446, 4.446, 6.701], [4.463, 6.67, 8.297], [4.43, 11.116, 8.296], [4.446, 4.446, 9.807], [4.446, 8.893, 9.807], [4.717, 11.116, 11.485], [4.176, 6.67, 11.485], [6.669, 11.116, 13.048], [6.67, 6.67, 12.172], [6.669, 4.445, 5.144], [6.67, 0.001, 5.144], [6.67, 2.223, 6.675], [6.67, -2.223, 6.686], [6.67, -0.016, 8.297], [6.67, 4.463, 8.296], [6.67, -2.223, 9.746], [6.67, 2.223, 9.726], [6.67, 4.176, 11.485], [6.669, 0.271, 11.485], [8.893, 4.446, 12.5], [8.893, 0.0, 12.5]], "held_atoms": [0, 1, 2, 3, 4, 5, 6, 7, 8, 9, 10, 11, 12, 13, 14, 15], "kicked_atoms": [24], "direction_of_the_kick": [0, 0, 1], "moves_of_over_0.2_Å_by_the_end_of_the_trial_at_11.1_eV": {"Mo 24": [0.41, 0.0, 5.81], "S 26": [0.13, 0.0, 0.22], "Mo 36": [-0.05, -0.2, 0.11], "Mo 37": [-0.05, 0.2, 0.11], "S 38": [-0.02, -0.04, 0.22], "S 39": [-0.02, 0.04, 0.22], "Mo 49": [0.14, 0.0, 0.21], "S 62": [-0.02, 0.18, -0.15], "S 63": [-0.02, -0.18, -0.15]}}, "run_times": ["r²SCAN relaxation in VASP (64 atoms): 1,311 s on 32 vCPUs (Intel Xeon).", "single point in VASP (r²SCAN), 6 runs (63 to 64 atoms): 419 to 1,437 s each on 32 vCPUs (AMD EPYC, Intel Xeon).", "single points of a free atom or molecule in VASP, in several spin states (r²SCAN) (1 atoms): 260 s on 16 vCPUs (AMD EPYC).", "a leg of a r²SCAN trajectory in VASP, 12 runs (64 atoms): 2,874 to 8,696 s each on 32 vCPUs (AMD EPYC, Intel Xeon).", "single points in VASP (r²SCAN, r²SCAN+rVV10, PBEsol, RPBE), 2 runs (63 to 64 atoms): 292 to 393 s each on 32 vCPUs (AMD EPYC).", "single points of a free atom or molecule in VASP, in several spin states (r²SCAN, r²SCAN+rVV10, PBEsol, RPBE) (1 atoms): 277 s on 16 vCPUs (AMD EPYC).", "r²SCAN single point in VASP, with Bader's charges by critic2 (64 atoms): 235 s on 32 vCPUs (Intel Xeon)."]}